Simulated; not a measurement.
{"material": "amorphous In₂O₃ on Si", "family": "amorphous insulators on silicon, germanium and other cubic channels", "design": {"channel": "Si", "host": "In", "guest": null, "share": 0.2, "nitrogen": 0}, "what": "one periodic stack of amorphous In₂O₃ and Si(001), with two interfaces", "formula": "In52O94Si88", "method": "A stack is periodic, with two abrupt interfaces on Si(001), and has no native oxide, interlayer, hydrogen or fixed charge. The insulator has just enough extra anions to take the electrons of the faces' cut bonds. The insulator was melted and quenched between the faces by the learned potential PET-MAD, with every mass set to 25 u, under restraints that keep the channel whole, its back bonds free of anions, the anions apart and the film unpolarised. Then r²SCAN relaxed it for up to about eight steps at one k-point, with the channel's inner planes held, and lined up the two sides by the potentials at their atoms. The insulator's edges are medians over 6 cells of the glass alone, which PET-MAD quenched and r²SCAN relaxed. They are from PBE0 with 1/ε∞ of exact exchange, in one snapshot of PET-MAD's zero-point and 300 K vibrations. The channel's edges are HSE06's at r²SCAN's lattice, with the valence edge raised as spin–orbit coupling raises r²SCAN's. The code is our DFT code, but for the channel's lattice and spin–orbit shift and the glass's ε∞, which are VASP's.", "check_against_measurements": {"summary": "This method failed its check, against internal photoemission from one group on 12 channels and photoemission from seven groups on silicon. Between channels, a change in the insulator's conduction edge over the channel's valence edge was 0.68 eV off (root mean square), where 0.5 was allowed and predicting no change gives 0.70. A change of insulator was 0.69 eV off for electrons, against 0.64, and 0.87 for holes, against 0.92. Without silica, both were about twice as far off as predicting no change. Against internal photoemission, the conduction edges of insulators other than silica lay 0.5 eV too low on silicon, on average, and 0.5 eV too high on germanium. Barriers for holes were 0.7 eV too high on average, and Al₂O₃'s and HfO₂'s on silicon 0.9 to 2.3 eV too high. Nine of the alloy channels weren't compared, SiGe among them. The channel's gap, which the barrier for electrons subtracts, is unchecked, as are the density, the permittivity and the bonds.", "properties": {}}, "caveats": ["The potential feels no long-range field, and it sets where the ions near the interface end up, and so the interface's dipole. Melting eight pairs again in r²SCAN moved their mean barriers by up to 0.7 eV, and the standard errors leave that out.", "A stack has a gap if r²SCAN gives it over 0.3 eV at its one k-point. The others are averaged in, and the mean is unsound if they are the majority.", "By our own rule, a cell is partly crystallised if its cations' strongest Bragg peak is over half a perfect crystal's. Glassy ones have 0.15 to 0.4 of it, and some lie between.", "The hybrid's gaps of these glasses can miss those of real films by about 2 eV either way. Silica's is 9.9 eV against a measured 8.9 (Afanas'ev and Stesmans, 2000)."], "this_stack": {"electron_barrier_ev": null, "hole_barrier_ev": null, "r2scan_gap_at_one_k_point_ev": 0.149}, "mean_of_all_stacks": {"electron_barrier_ev": null, "hole_barrier_ev": null, "percent_with_a_gap": 20.0}, "partly_crystallised": false, "strongest_bragg_peak_of_the_cations": 0.232, "mean_atom_of_the_channel_faces": {"bonds_to_insulator_anions": 2.25, "bonds_to_insulator_cations": 0.062, "bonds_along_the_face": 0.125, "share_with_under_four_bonds": 0.0}, "largest_force_left_ev_angstrom": 0.117, "quench_ps": 13.8, "structure_from_learned_potential": {"lattice_angstrom": [[10.88, 0.0, 0.0], [0.0, 10.88, 0.0], [0.0, 0.0, 33.222]], "sites_fractional": [["Si", 0.0497, 0.9998, 0.4123], ["Si", 0.2368, 0.2315, 0.4128], ["Si", 0.0133, 0.5177, 0.4085], ["Si", 0.2575, 0.659, 0.4298], ["Si", 0.5326, 0.0034, 0.4094], ["Si", 0.733, 0.2162, 0.4162], ["Si", 0.5889, 0.5029, 0.4353], ["Si", 0.7116, 0.6983, 0.4227], ["Si", 0.1257, 0.3718, 0.37], ["Si", 0.3823, 0.1219, 0.3717], ["Si", 0.151, 0.8552, 0.3635], ["Si", 0.3162, 0.683, 0.3636], ["Si", 0.6262, 0.3737, 0.3758], ["Si", 0.8845, 0.1098, 0.3741], ["Si", 0.6359, 0.8595, 0.3699], ["Si", 0.8686, 0.631, 0.3705], ["Si", 0.9963, 0.2465, 0.3297], ["Si", 0.2568, 0.0042, 0.3269], ["Si", 0.9976, 0.7498, 0.3275], ["Si", 0.2459, 0.5031, 0.3285], ["Si", 0.5011, 0.2538, 0.3305], ["Si", 0.7532, 0.9959, 0.3295], ["Si", 0.4959, 0.7537, 0.329], ["Si", 0.7486, 0.4974, 0.3303], ["Si", 0.125, 0.125, 0.2865], ["Si", 0.375, 0.375, 0.2865], ["Si", 0.125, 0.625, 0.2865], ["Si", 0.375, 0.875, 0.2865], ["Si", 0.625, 0.125, 0.2865], ["Si", 0.875, 0.375, 0.2865], ["Si", 0.625, 0.625, 0.2865], ["Si", 0.875, 0.875, 0.2865], ["Si", 0.0, 0.0, 0.2456], ["Si", 0.25, 0.25, 0.2456], ["Si", 0.0, 0.5, 0.2456], ["Si", 0.25, 0.75, 0.2456], ["Si", 0.5, 0.0, 0.2456], ["Si", 0.75, 0.25, 0.2456], ["Si", 0.5, 0.5, 0.2456], ["Si", 0.75, 0.75, 0.2456], ["Si", 0.125, 0.375, 0.2047], ["Si", 0.375, 0.125, 0.2047], ["Si", 0.125, 0.875, 0.2047], ["Si", 0.375, 0.625, 0.2047], ["Si", 0.625, 0.375, 0.2047], ["Si", 0.875, 0.125, 0.2047], ["Si", 0.625, 0.875, 0.2047], ["Si", 0.875, 0.625, 0.2047], ["Si", 0.0, 0.25, 0.1637], ["Si", 0.25, 0.0, 0.1637], ["Si", 0.0, 0.75, 0.1637], ["Si", 0.25, 0.5, 0.1637], ["Si", 0.5, 0.25, 0.1637], ["Si", 0.75, 0.0, 0.1637], ["Si", 0.5, 0.75, 0.1637], ["Si", 0.75, 0.5, 0.1637], ["Si", 0.125, 0.125, 0.1228], ["Si", 0.375, 0.375, 0.1228], ["Si", 0.125, 0.625, 0.1228], ["Si", 0.375, 0.875, 0.1228], ["Si", 0.625, 0.125, 0.1228], ["Si", 0.875, 0.375, 0.1228], ["Si", 0.625, 0.625, 0.1228], ["Si", 0.875, 0.875, 0.1228], ["Si", 0.0026, 0.0026, 0.0788], ["Si", 0.2455, 0.2528, 0.0803], ["Si", 0.9953, 0.4985, 0.0784], ["Si", 0.2565, 0.7503, 0.0806], ["Si", 0.494, 0.0049, 0.0843], ["Si", 0.7492, 0.2528, 0.0826], ["Si", 0.4952, 0.5071, 0.0813], ["Si", 0.752, 0.7496, 0.0808], ["Si", 0.136, 0.3845, 0.0349], ["Si", 0.3669, 0.1196, 0.0415], ["Si", 0.1381, 0.8781, 0.039], ["Si", 0.3871, 0.6359, 0.0357], ["Si", 0.6197, 0.3789, 0.0438], ["Si", 0.8742, 0.1358, 0.0391], ["Si", 0.6255, 0.8885, 0.0455], ["Si", 0.8664, 0.6218, 0.0358], ["Si", 0.9419, 0.2581, 0.9843], ["Si", 0.2883, 0.9754, 0.9939], ["Si", 0.022, 0.7375, 0.0028], ["Si", 0.2352, 0.5393, 0.9957], ["Si", 0.5006, 0.2423, 0.0065], ["Si", 0.7114, 0.0421, 0.0052], ["Si", 0.513, 0.7814, 0.999], ["Si", 0.7419, 0.4753, 0.995], ["O", 0.2146, 0.8577, 0.6318], ["O", 0.9749, 0.7113, 0.8374], ["O", 0.4006, 0.8735, 0.9805], ["O", 0.5935, 0.5034, 0.8719], ["O", 0.4259, 0.7102, 0.9058], ["In", 0.0183, 0.1113, 0.8747], ["O", 0.2101, 0.8011, 0.876], ["O", 0.0862, 0.3015, 0.9937], ["O", 0.4675, 0.9066, 0.6814], ["O", 0.1121, 0.6363, 0.6943], ["O", 0.6177, 0.7229, 0.8053], ["In", 0.346, 0.8881, 0.5858], ["O", 0.4454, 0.2784, 0.6414], ["In", 0.7489, 0.9908, 0.5824], ["O", 0.8989, 0.7556, 0.753], ["O", 0.6784, 0.9453, 0.5287], ["In", 0.4547, 0.3318, 0.7657], ["O", 0.5516, 0.6564, 0.4305], ["O", 0.148, 0.6707, 0.7829], ["In", 0.4478, 0.0909, 0.6666], ["O", 0.9842, 0.4371, 0.6069], ["O", 0.1601, 0.9355, 0.5501], ["O", 0.8408, 0.6162, 0.5332], ["In", 0.5918, 0.7736, 0.6507], ["In", 0.0819, 0.107, 0.6672], ["O", 0.8593, 0.4801, 0.8254], ["In", 0.1145, 0.8387, 0.494], ["O", 0.3675, 0.4848, 0.803], ["O", 0.896, 0.9752, 0.8978], ["O", 0.9344, 0.1936, 0.9407], ["O", 0.268, 0.9261, 0.7737], ["O", 0.6501, 0.4934, 0.9556], ["In", 0.715, 0.5247, 0.7141], ["In", 0.2604, 0.1109, 0.7549], ["O", 0.3544, 0.6833, 0.715], ["In", 0.4322, 0.2424, 0.5775], ["In", 0.544, 0.5545, 0.8136], ["In", 0.4044, 0.85, 0.7367], ["O", 0.7611, 0.946, 0.808], ["O", 0.6417, 0.7011, 0.709], ["O", 0.8984, 0.483, 0.7322], ["In", 0.9221, 0.2675, 0.5849], ["In", 0.2432, 0.5523, 0.7465], ["O", 0.2749, 0.2878, 0.4557], ["O", 0.874, 0.8487, 0.5746], ["O", 0.1263, 0.6399, 0.9843], ["O", 0.0578, 0.6726, 0.5904], ["O", 0.563, 0.677, 0.5218], ["In", 0.5807, 0.894, 0.8323], ["In", 0.1505, 0.8285, 0.8157], ["O", 0.4272, 0.7262, 0.6151], ["In", 0.7124, 0.8151, 0.7548], ["O", 0.9789, 0.9351, 0.662], ["O", 0.3806, 0.3341, 0.8838], ["In", 0.6209, 0.6551, 0.9093], ["In", 0.3495, 0.8952, 0.9078], ["O", 0.6186, 0.7519, 0.9653], ["O", 0.6253, 0.1124, 0.4274], ["O", 0.2708, 0.4892, 0.9498], ["In", 0.9842, 0.3015, 0.7373], ["O", 0.0158, 0.9479, 0.4558], ["O", 0.0984, 0.4533, 0.521], ["O", 0.5709, 0.3883, 0.5777], ["O", 0.8234, 0.6492, 0.9142], ["O", 0.9668, 0.4708, 0.4531], ["In", 0.9848, 0.4924, 0.6681], ["O", 0.6241, 0.4461, 0.767], ["In", 0.9715, 0.5863, 0.7821], ["In", 0.0056, 0.6152, 0.5006], ["O", 0.9682, 0.8224, 0.968], ["In", 0.254, 0.2949, 0.9315], ["In", 0.6518, 0.3407, 0.5154], ["In", 0.4401, 0.7473, 0.4812], ["In", 0.7613, 0.3168, 0.8164], ["In", 0.2128, 0.3719, 0.8317], ["O", 0.7541, 0.4264, 0.664], ["O", 0.0595, 0.1343, 0.6055], ["O", 0.1029, 0.3589, 0.6904], ["In", 0.2717, 0.6861, 0.6567], ["O", 0.2595, 0.5042, 0.6339], ["O", 0.1287, 0.5026, 0.8744], ["O", 0.6073, 0.209, 0.8956], ["O", 0.9223, 0.1926, 0.6845], ["O", 0.2675, 0.7919, 0.4538], ["O", 0.6323, 0.1609, 0.684], ["In", 0.771, 0.1284, 0.9108], ["O", 0.7412, 0.9985, 0.9592], ["O", 0.7742, 0.2687, 0.4606], ["O", 0.5402, 0.4339, 0.4756], ["O", 0.1037, 0.4183, 0.7802], ["O", 0.8212, 0.2145, 0.7669], ["O", 0.7813, 0.9858, 0.7298], ["O", 0.3191, 0.225, 0.8053], ["In", 0.9404, 0.56, 0.8759], ["In", 0.5204, 0.0206, 0.5051], ["In", 0.6322, 0.111, 0.7485], ["O", 0.8749, 0.6508, 0.6595], ["O", 0.8206, 0.3606, 0.5393], ["O", 0.7572, 0.7881, 0.4575], ["In", 0.8636, 0.8548, 0.8501], ["O", 0.4443, 0.1559, 0.7357], ["O", 0.6855, 0.831, 0.8835], ["In", 0.2586, 0.621, 0.8976], ["O", 0.5496, 0.9344, 0.7689], ["O", 0.3549, 0.4178, 0.7217], ["O", 0.2701, 0.2733, 0.5482], ["O", 0.7338, 0.5489, 0.4379], ["In", 0.0476, 0.8651, 0.6], ["O", 0.588, 0.2227, 0.805], ["O", 0.489, 0.933, 0.451], ["O", 0.3989, 0.8875, 0.5261], ["O", 0.1134, 0.6228, 0.4243], ["O", 0.6945, 0.9306, 0.6383], ["O", 0.9895, 0.1842, 0.528], ["O", 0.0701, 0.1274, 0.7509], ["O", 0.3288, 0.571, 0.4616], ["O", 0.6124, 0.15, 0.9926], ["O", 0.7679, 0.1686, 0.608], ["In", 0.5078, 0.5837, 0.5745], ["In", 0.9734, 0.7717, 0.6953], ["In", 0.1585, 0.5095, 0.58], ["O", 0.3362, 0.5259, 0.5503], ["In", 0.458, 0.1816, 0.8514], ["O", 0.8539, 0.3802, 0.9827], ["In", 0.9409, 0.3253, 0.4911], ["O", 0.0224, 0.9759, 0.8247], ["O", 0.418, 0.0596, 0.6021], ["O", 0.2622, 0.0248, 0.9477], ["O", 0.8549, 0.202, 0.8578], ["O", 0.5357, 0.192, 0.5263], ["In", 0.5444, 0.3748, 0.9179], ["In", 0.2905, 0.4187, 0.4997], ["In", 0.7348, 0.7647, 0.5183], ["In", 0.8071, 0.8315, 0.9388], ["In", 0.8586, 0.6368, 0.5957], ["In", 0.1537, 0.1262, 0.5497], ["O", 0.1385, 0.1196, 0.4209], ["O", 0.4317, 0.2975, 0.9661], ["O", 0.16, 0.2307, 0.8798], ["O", 0.2581, 0.1417, 0.6865], ["In", 0.7964, 0.0593, 0.6703], ["O", 0.665, 0.6563, 0.6052], ["In", 0.9121, 0.0424, 0.7753], ["In", 0.2833, 0.3476, 0.6698], ["In", 0.6435, 0.3074, 0.6362], ["O", 0.446, 0.9925, 0.8634]]}, "structure_after_r2scan": {"lattice_angstrom": [[10.88, 0.0, 0.0], [0.0, 10.88, 0.0], [0.0, 0.0, 33.222]], "sites_fractional": [["Si", 0.0524, 0.9978, 0.4102], ["Si", 0.2414, 0.227, 0.4106], ["Si", 0.0215, 0.4987, 0.4084], ["Si", 0.2558, 0.6523, 0.4303], ["Si", 0.5372, 0.9957, 0.4128], ["Si", 0.7395, 0.2097, 0.4193], ["Si", 0.5942, 0.4796, 0.4368], ["Si", 0.736, 0.6575, 0.4322], ["Si", 0.136, 0.3695, 0.3658], ["Si", 0.3875, 0.113, 0.3708], ["Si", 0.1511, 0.8527, 0.3637], ["Si", 0.3142, 0.6827, 0.3645], ["Si", 0.6328, 0.3636, 0.3762], ["Si", 0.8885, 0.1101, 0.3746], ["Si", 0.6306, 0.8699, 0.3654], ["Si", 0.8686, 0.6241, 0.3722], ["Si", 0.9977, 0.2458, 0.3291], ["Si", 0.2555, 0.0016, 0.3266], ["Si", 0.9955, 0.7486, 0.3285], ["Si", 0.2512, 0.5056, 0.327], ["Si", 0.5028, 0.2507, 0.3307], ["Si", 0.757, 0.0015, 0.3287], ["Si", 0.4939, 0.7494, 0.3293], ["Si", 0.7475, 0.495, 0.3308], ["Si", 0.125, 0.125, 0.2865], ["Si", 0.375, 0.375, 0.2865], ["Si", 0.125, 0.625, 0.2865], ["Si", 0.375, 0.875, 0.2865], ["Si", 0.625, 0.125, 0.2865], ["Si", 0.875, 0.375, 0.2865], ["Si", 0.625, 0.625, 0.2865], ["Si", 0.875, 0.875, 0.2865], ["Si", 0.0, 0.0, 0.2456], ["Si", 0.25, 0.25, 0.2456], ["Si", 0.0, 0.5, 0.2456], ["Si", 0.25, 0.75, 0.2456], ["Si", 0.5, 0.0, 0.2456], ["Si", 0.75, 0.25, 0.2456], ["Si", 0.5, 0.5, 0.2456], ["Si", 0.75, 0.75, 0.2456], ["Si", 0.125, 0.375, 0.2047], ["Si", 0.375, 0.125, 0.2047], ["Si", 0.125, 0.875, 0.2047], ["Si", 0.375, 0.625, 0.2047], ["Si", 0.625, 0.375, 0.2047], ["Si", 0.875, 0.125, 0.2047], ["Si", 0.625, 0.875, 0.2047], ["Si", 0.875, 0.625, 0.2047], ["Si", 0.0, 0.25, 0.1637], ["Si", 0.25, 0.0, 0.1637], ["Si", 0.0, 0.75, 0.1637], ["Si", 0.25, 0.5, 0.1637], ["Si", 0.5, 0.25, 0.1637], ["Si", 0.75, 0.0, 0.1637], ["Si", 0.5, 0.75, 0.1637], ["Si", 0.75, 0.5, 0.1637], ["Si", 0.125, 0.125, 0.1228], ["Si", 0.375, 0.375, 0.1228], ["Si", 0.125, 0.625, 0.1228], ["Si", 0.375, 0.875, 0.1228], ["Si", 0.625, 0.125, 0.1228], ["Si", 0.875, 0.375, 0.1228], ["Si", 0.625, 0.625, 0.1228], ["Si", 0.875, 0.875, 0.1228], ["Si", 0.0042, 0.0002, 0.0792], ["Si", 0.2465, 0.2504, 0.0803], ["Si", 0.9955, 0.4957, 0.0783], ["Si", 0.2577, 0.7487, 0.0807], ["Si", 0.4955, 0.003, 0.0843], ["Si", 0.7502, 0.2503, 0.0827], ["Si", 0.4968, 0.5045, 0.0814], ["Si", 0.7534, 0.7472, 0.0808], ["Si", 0.1346, 0.3799, 0.0354], ["Si", 0.3678, 0.1163, 0.0411], ["Si", 0.1382, 0.875, 0.0391], ["Si", 0.3861, 0.6302, 0.0358], ["Si", 0.6199, 0.375, 0.0438], ["Si", 0.8734, 0.1296, 0.0396], ["Si", 0.6248, 0.8836, 0.0457], ["Si", 0.8662, 0.618, 0.0354], ["Si", 0.9405, 0.2511, 0.9849], ["Si", 0.2884, 0.9704, 0.994], ["Si", 0.0241, 0.7324, 0.003], ["Si", 0.2338, 0.5322, 0.9959], ["Si", 0.5046, 0.2363, 0.0062], ["Si", 0.712, 0.0346, 0.005], ["Si", 0.5117, 0.7753, 0.9998], ["Si", 0.743, 0.4689, 0.9951], ["O", 0.2047, 0.8265, 0.6331], ["O", 0.9772, 0.6925, 0.838], ["O", 0.4001, 0.8673, 0.9805], ["O", 0.601, 0.492, 0.8718], ["O", 0.4299, 0.6997, 0.905], ["In", 0.027, 0.0897, 0.8769], ["O", 0.2113, 0.7895, 0.8774], ["O", 0.0829, 0.2973, 0.9948], ["O", 0.4719, 0.8863, 0.6817], ["O", 0.1267, 0.6271, 0.6992], ["O", 0.6021, 0.7112, 0.8019], ["In", 0.3283, 0.866, 0.5858], ["O", 0.4454, 0.2582, 0.6414], ["In", 0.7698, 0.9779, 0.5809], ["O", 0.8964, 0.7268, 0.7545], ["O", 0.6804, 0.9223, 0.5309], ["In", 0.4561, 0.3167, 0.766], ["O", 0.5758, 0.6368, 0.4297], ["O", 0.1516, 0.6539, 0.7846], ["In", 0.4476, 0.0691, 0.6663], ["O", 0.9883, 0.4211, 0.6068], ["O", 0.1785, 0.9355, 0.5465], ["O", 0.8612, 0.598, 0.5411], ["In", 0.5946, 0.7601, 0.649], ["In", 0.0778, 0.0902, 0.6706], ["O", 0.8599, 0.4621, 0.8261], ["In", 0.1167, 0.8463, 0.4932], ["O", 0.3713, 0.4698, 0.803], ["O", 0.8998, 0.9581, 0.8989], ["O", 0.9347, 0.1825, 0.942], ["O", 0.2697, 0.9083, 0.7739], ["O", 0.651, 0.4858, 0.9558], ["In", 0.7206, 0.5046, 0.7126], ["In", 0.2618, 0.0936, 0.7558], ["O", 0.3718, 0.664, 0.7168], ["In", 0.4295, 0.2235, 0.578], ["In", 0.5505, 0.5369, 0.8134], ["In", 0.4108, 0.8345, 0.7386], ["O", 0.7658, 0.9256, 0.8088], ["O", 0.6707, 0.689, 0.7039], ["O", 0.9078, 0.4707, 0.726], ["In", 0.9227, 0.2485, 0.5879], ["In", 0.2561, 0.5402, 0.75], ["O", 0.2843, 0.2793, 0.4531], ["O", 0.9001, 0.8501, 0.5666], ["O", 0.1267, 0.6344, 0.9842], ["O", 0.1155, 0.6473, 0.5776], ["O", 0.578, 0.6469, 0.5185], ["In", 0.583, 0.8798, 0.8329], ["In", 0.1535, 0.8116, 0.8173], ["O", 0.4283, 0.7037, 0.6155], ["In", 0.7142, 0.7989, 0.7552], ["O", 0.9762, 0.9154, 0.6651], ["O", 0.384, 0.3223, 0.8833], ["In", 0.6223, 0.6438, 0.9103], ["In", 0.3511, 0.8838, 0.9087], ["O", 0.617, 0.7436, 0.9663], ["O", 0.6302, 0.1054, 0.4266], ["O", 0.2696, 0.4787, 0.9506], ["In", 0.9804, 0.2857, 0.7361], ["O", 0.0172, 0.949, 0.4539], ["O", 0.1047, 0.4475, 0.5161], ["O", 0.5685, 0.3712, 0.5772], ["O", 0.8267, 0.6385, 0.9149], ["O", 0.9724, 0.4032, 0.4405], ["In", 0.034, 0.486, 0.6661], ["O", 0.6239, 0.4338, 0.7639], ["In", 0.9762, 0.5631, 0.783], ["In", 0.0365, 0.6317, 0.5198], ["O", 0.9712, 0.8179, 0.9682], ["In", 0.2576, 0.2815, 0.9316], ["In", 0.6486, 0.3179, 0.5164], ["In", 0.4492, 0.7266, 0.4812], ["In", 0.7644, 0.2963, 0.8203], ["In", 0.2133, 0.3561, 0.8324], ["O", 0.7407, 0.4385, 0.6533], ["O", 0.0691, 0.138, 0.61], ["O", 0.1044, 0.324, 0.6888], ["In", 0.2849, 0.6673, 0.6591], ["O", 0.2385, 0.4819, 0.6388], ["O", 0.1324, 0.4876, 0.8741], ["O", 0.619, 0.2032, 0.893], ["O", 0.9125, 0.1774, 0.6837], ["O", 0.2686, 0.7836, 0.4543], ["O", 0.634, 0.1425, 0.6835], ["In", 0.7758, 0.1135, 0.911], ["O", 0.7394, 0.9865, 0.9593], ["O", 0.7726, 0.2536, 0.4651], ["O", 0.532, 0.4088, 0.4745], ["O", 0.1027, 0.4009, 0.7795], ["O", 0.823, 0.2027, 0.7682], ["O", 0.7846, 0.97, 0.7315], ["O", 0.3199, 0.211, 0.8049], ["In", 0.9434, 0.5432, 0.8773], ["In", 0.5174, 0.9932, 0.512], ["In", 0.6345, 0.0985, 0.7491], ["O", 0.9325, 0.6509, 0.6454], ["O", 0.8133, 0.3546, 0.5445], ["O", 0.7796, 0.7547, 0.4642], ["In", 0.8683, 0.8369, 0.8515], ["O", 0.4463, 0.1423, 0.7352], ["O", 0.6885, 0.8156, 0.8831], ["In", 0.2621, 0.6076, 0.8978], ["O", 0.5541, 0.9246, 0.7691], ["O", 0.3542, 0.4016, 0.7218], ["O", 0.262, 0.2763, 0.5536], ["O", 0.7422, 0.5099, 0.4465], ["In", 0.029, 0.7941, 0.6079], ["O", 0.5899, 0.2111, 0.8052], ["O", 0.4958, 0.9217, 0.4532], ["O", 0.4098, 0.8477, 0.5293], ["O", 0.1141, 0.6031, 0.4282], ["O", 0.7027, 0.9109, 0.635], ["O", 0.9923, 0.1852, 0.5305], ["O", 0.0695, 0.1083, 0.7485], ["O", 0.3407, 0.5646, 0.4588], ["O", 0.6169, 0.1451, 0.9918], ["O", 0.7665, 0.1526, 0.6074], ["In", 0.5113, 0.5693, 0.5725], ["In", 0.9757, 0.7527, 0.6991], ["In", 0.1795, 0.4643, 0.5782], ["O", 0.3464, 0.5109, 0.5472], ["In", 0.4591, 0.1679, 0.852], ["O", 0.8532, 0.3734, 0.9816], ["In", 0.9414, 0.3356, 0.4962], ["O", 0.0265, 0.9592, 0.8253], ["O", 0.4092, 0.038, 0.6013], ["O", 0.2613, 0.0191, 0.9479], ["O", 0.8638, 0.1768, 0.8571], ["O", 0.5232, 0.1735, 0.5248], ["In", 0.5485, 0.364, 0.9171], ["In", 0.3036, 0.4092, 0.4963], ["In", 0.7466, 0.7416, 0.527], ["In", 0.8086, 0.8191, 0.94], ["In", 0.8264, 0.541, 0.6007], ["In", 0.1521, 0.118, 0.5541], ["O", 0.1416, 0.1175, 0.4172], ["O", 0.4382, 0.2885, 0.9652], ["O", 0.1624, 0.2157, 0.8798], ["O", 0.2604, 0.1137, 0.6872], ["In", 0.7962, 0.034, 0.6714], ["O", 0.6684, 0.6505, 0.6001], ["In", 0.9132, 0.0309, 0.7779], ["In", 0.2869, 0.3177, 0.6721], ["In", 0.6439, 0.2855, 0.6366], ["O", 0.4497, 0.9796, 0.8642]]}, "definitions": "The barrier for holes is the channel's valence edge less the insulator's, and that for electrons is the insulator's conduction edge less the channel's. By our own rule, the glass's valence edge passes over one filled level for every 20 anions, which in oxides usually puts it 0.2 to 0.7 eV under the highest, and with nitrogen can put it further. Its conduction edge passes over up to as many empty levels that are spread over fewer than ten atoms.", "notes_on_the_results": {"why_null": "Most of this design's stacks have no gap, so charge can cross their interfaces and pin the line-up. The mean barriers are left null, as are those of each stack with no gap."}, "run_times": ["r²SCAN and HSE06 on the channel's crystal in our DFT code (8 atoms): 26 s on 16 vCPUs (Intel Xeon).", "melt, quench and vibrations of the glass with PET-MAD, 6 runs (115 atoms): 1,498 to 3,510 s each on 4 vCPUs (AMD EPYC, Intel Xeon).", "r²SCAN relaxation of the glass in our DFT code, 6 runs (115 atoms): 99 to 531 s each on 16 vCPUs (AMD EPYC, Intel Xeon).", "levels of the glass in our DFT code, once with HSE06 and twice with dielectric-dependent PBE0, 6 runs (115 atoms): 359 to 813 s each on 16 vCPUs (AMD EPYC, Intel Xeon).", "melt and quench of the insulator on the channel with PET-MAD, 10 runs (234 atoms): 618 to 1,409 s each on 16 vCPUs (AMD EPYC, Intel Xeon).", "r²SCAN relaxation of the stack in our DFT code, 10 runs (234 atoms): 127 to 405 s each on 16 vCPUs (AMD EPYC, Intel Xeon)."]}